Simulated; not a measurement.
{"formula": "Na3Ca2PaTe6", "space_group": "C2/m", "property": "band gap", "method": {"name": "HSE06, without phonons or spin–orbit coupling, but for the values that name the coupling", "program": "dft", "known_error": "In our three tests on gaps that end in an empty f level, HSE06 without spin–orbit coupling lay 0 to 1.1 eV above the measured optical gap."}, "notes": ["HSE06's band edges were sought on its k-mesh, at points where the ground state's bands lie at or near their edges, and where its own levels pointed to a narrower gap. So a place that symmetry doesn't fix is usually taken from those bands, and is only rough.", "The change that spin–orbit coupling makes to the gap is from HSE06 made self-consistent with it.", "Coordinates of k are in the reciprocal axes of the conventional cell.", "The remaining notes are on the crystal's structure and ground state.", "Few compounds of Pa have been made, so a missing competing phase is likelier than usual."], "structure": {"cell": {"a": 7.726, "b": 13.381, "c": 7.81, "beta": 109.28}, "sites": [["Na", "2a", 0, 0, 0], ["Na", "4g", 0, 0.3297, 0], ["Ca", "4h", 0, 0.1664, 0.5], ["Pa", "2d", 0, 0.5, 0.5], ["Te", "4i", 0.2608, 0, 0.7361], ["Te", "8j", 0.2385, 0.3404, 0.7375]], "relaxed_in": "r²SCAN+rVV10", "starting_structure": "a calculated one from the Alexandria database"}, "values": {"band_gap_eV": 2.21, "gap_type": "indirect", "valence_top_at": "near k = (0.23, 0.23, −0.09)", "conduction_bottom_at": "zone-boundary point k = (0, 1, 0.5)", "least_direct_gap_eV": 2.33, "least_direct_gap_at": "near k = (0.17, 0.5, −0.17)", "band_gap_with_spin_orbit_eV": 1.97, "least_direct_gap_with_spin_orbit_eV": 2.07}, "ground_state": {"method": "r²SCAN+rVV10", "program": "dft", "energy_above_hull_meV_per_atom": 0, "band_gap_eV": 1.41, "band_gap_with_spin_orbit_eV": 1.19, "magnetic_order": "none"}, "run_times": {"this_property": ["HSE06 single point with band energies, 2 runs (12 atoms, bands at 4 k-points): 60 s (12 k-points) and 2.1 min (36 k-points) on 16 vCPUs (AMD EPYC).", "HSE06+SOC single point with band energies (12 atoms, 12 k-points, bands at 4 k-points): 5.3 min on 32 vCPUs (Intel Xeon).", "Together these used 3.7 vCPU-hours."]}}